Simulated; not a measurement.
{"material": "amorphous Hf₀.₅La₀.₅O₁.₂₇N₀.₃₂ on InSb", "family": "amorphous insulators on silicon, germanium and other cubic channels", "design": {"channel": "InSb", "host": "La", "guest": "Hf", "share": 0.5, "nitrogen": 0.2}, "what": "one periodic stack of amorphous Hf₀.₅La₀.₅O₁.₂₇N₀.₃₂ and InSb(001), with two interfaces", "formula": "Hf33In48La33N23O93Sb40", "method": "A stack is periodic, with two abrupt interfaces on InSb(001), and has no native oxide, interlayer, hydrogen or fixed charge. Both of the channel's faces end in In. The insulator has just enough extra anions to take the electrons of the faces' cut bonds. The insulator was melted and quenched between the faces by the learned potential PET-MAD, with every mass set to 25 u, under restraints that keep the channel whole, its back bonds free of anions, the anions apart and the film unpolarised. Then r²SCAN relaxed it for up to about eight steps at one k-point, with the channel's inner planes held, and lined up the two sides by the potentials at their atoms. The insulator's edges are medians over 6 cells of the glass alone, which PET-MAD quenched and r²SCAN relaxed. They are from PBE0 with 1/ε∞ of exact exchange, in one snapshot of PET-MAD's zero-point and 300 K vibrations. The channel's edges are HSE06's at r²SCAN's lattice, with the valence edge raised as spin–orbit coupling raises r²SCAN's. The code is our DFT code, but for the channel's lattice and spin–orbit shift and the glass's ε∞, which are VASP's.", "check_against_measurements": {"summary": "This method failed its check, against internal photoemission from one group on 12 channels and photoemission from seven groups on silicon. Between channels, a change in the insulator's conduction edge over the channel's valence edge was 0.68 eV off (root mean square), where 0.5 was allowed and predicting no change gives 0.70. A change of insulator was 0.69 eV off for electrons, against 0.64, and 0.87 for holes, against 0.92. Without silica, both were about twice as far off as predicting no change. Against internal photoemission, the conduction edges of insulators other than silica lay 0.5 eV too low on silicon, on average, and 0.5 eV too high on germanium. Barriers for holes were 0.7 eV too high on average, and Al₂O₃'s and HfO₂'s on silicon 0.9 to 2.3 eV too high. Nine of the alloy channels weren't compared, SiGe among them. The channel's gap, which the barrier for electrons subtracts, is unchecked, as are the density, the permittivity and the bonds.", "properties": {}}, "caveats": ["The potential feels no long-range field, and it sets where the ions near the interface end up, and so the interface's dipole. Melting eight pairs again in r²SCAN moved their mean barriers by up to 0.7 eV, and the standard errors leave that out.", "A stack has a gap if r²SCAN gives it over 0.3 eV at its one k-point. The others are averaged in, and the mean is unsound if they are the majority.", "By our own rule, a cell is partly crystallised if its cations' strongest Bragg peak is over half a perfect crystal's. Glassy ones have 0.15 to 0.4 of it, and some lie between.", "The hybrid's gaps of these glasses can miss those of real films by about 2 eV either way. Silica's is 9.9 eV against a measured 8.9 (Afanas'ev and Stesmans, 2000)."], "caution": "Some of these results are doubtful; see the notes after them.", "this_stack": {"electron_barrier_ev": 2.789, "hole_barrier_ev": 1.62, "r2scan_gap_at_one_k_point_ev": 0.989}, "mean_of_all_stacks": {"electron_barrier_ev": 2.874, "hole_barrier_ev": 1.534, "percent_with_a_gap": 90.0}, "partly_crystallised": false, "strongest_bragg_peak_of_the_cations": 0.162, "mean_atom_of_the_channel_faces": {"bonds_to_insulator_anions": 2.062, "bonds_to_insulator_cations": 0.062, "bonds_along_the_face": 0.0, "share_with_under_four_bonds": 0.125}, "largest_force_left_ev_angstrom": 0.088, "quench_ps": 14.1, "structure_from_learned_potential": {"lattice_angstrom": [[13.113, 0.0, 0.0], [0.0, 13.113, 0.0], [0.0, 0.0, 35.044]], "sites_fractional": [["In", 0.021, 0.0026, 0.4491], ["In", 0.2661, 0.2474, 0.4809], ["In", 0.973, 0.4791, 0.4654], ["In", 0.3072, 0.768, 0.4809], ["In", 0.4565, 0.9721, 0.455], ["In", 0.7802, 0.2525, 0.457], ["In", 0.4719, 0.4442, 0.4679], ["In", 0.7114, 0.7075, 0.4829], ["Sb", 0.1307, 0.37, 0.4258], ["Sb", 0.3558, 0.1311, 0.4196], ["Sb", 0.147, 0.8487, 0.4254], ["Sb", 0.3845, 0.6194, 0.4267], ["Sb", 0.621, 0.3598, 0.4176], ["Sb", 0.883, 0.12, 0.4082], ["Sb", 0.6298, 0.8677, 0.4266], ["Sb", 0.8591, 0.6294, 0.4248], ["In", 0.0142, 0.2647, 0.3718], ["In", 0.2427, 0.9918, 0.3736], ["In", 0.9952, 0.7434, 0.3761], ["In", 0.2479, 0.5015, 0.3772], ["In", 0.4929, 0.2422, 0.3719], ["In", 0.7372, 0.9882, 0.3722], ["In", 0.5011, 0.7475, 0.376], ["In", 0.7484, 0.4989, 0.3748], ["Sb", 0.125, 0.125, 0.3274], ["Sb", 0.375, 0.375, 0.3274], ["Sb", 0.125, 0.625, 0.3274], ["Sb", 0.375, 0.875, 0.3274], ["Sb", 0.625, 0.125, 0.3274], ["Sb", 0.875, 0.375, 0.3274], ["Sb", 0.625, 0.625, 0.3274], ["Sb", 0.875, 0.875, 0.3274], ["In", 0.0, 0.0, 0.2806], ["In", 0.25, 0.25, 0.2806], ["In", 0.0, 0.5, 0.2806], ["In", 0.25, 0.75, 0.2806], ["In", 0.5, 0.0, 0.2806], ["In", 0.75, 0.25, 0.2806], ["In", 0.5, 0.5, 0.2806], ["In", 0.75, 0.75, 0.2806], ["Sb", 0.125, 0.375, 0.2339], ["Sb", 0.375, 0.125, 0.2339], ["Sb", 0.125, 0.875, 0.2339], ["Sb", 0.375, 0.625, 0.2339], ["Sb", 0.625, 0.375, 0.2339], ["Sb", 0.875, 0.125, 0.2339], ["Sb", 0.625, 0.875, 0.2339], ["Sb", 0.875, 0.625, 0.2339], ["In", 0.0, 0.25, 0.1871], ["In", 0.25, 0.0, 0.1871], ["In", 0.0, 0.75, 0.1871], ["In", 0.25, 0.5, 0.1871], ["In", 0.5, 0.25, 0.1871], ["In", 0.75, 0.0, 0.1871], ["In", 0.5, 0.75, 0.1871], ["In", 0.75, 0.5, 0.1871], ["Sb", 0.125, 0.125, 0.1403], ["Sb", 0.375, 0.375, 0.1403], ["Sb", 0.125, 0.625, 0.1403], ["Sb", 0.375, 0.875, 0.1403], ["Sb", 0.625, 0.125, 0.1403], ["Sb", 0.875, 0.375, 0.1403], ["Sb", 0.625, 0.625, 0.1403], ["Sb", 0.875, 0.875, 0.1403], ["In", 0.0047, 0.9944, 0.0933], ["In", 0.2559, 0.2474, 0.0933], ["In", 0.004, 0.4975, 0.0922], ["In", 0.2529, 0.7419, 0.091], ["In", 0.5028, 0.9989, 0.0945], ["In", 0.7421, 0.2586, 0.091], ["In", 0.5036, 0.4929, 0.0904], ["In", 0.7592, 0.7425, 0.0959], ["Sb", 0.146, 0.3814, 0.0431], ["Sb", 0.381, 0.1232, 0.0452], ["Sb", 0.1163, 0.8581, 0.0452], ["Sb", 0.3748, 0.6122, 0.0382], ["Sb", 0.6232, 0.3773, 0.0368], ["Sb", 0.8881, 0.1342, 0.0485], ["Sb", 0.65, 0.8868, 0.0541], ["Sb", 0.8904, 0.6352, 0.0457], ["In", 0.0522, 0.2165, 0.0066], ["In", 0.2466, 0.9901, 0.007], ["In", 0.9744, 0.7757, 0.9893], ["In", 0.2726, 0.4688, 0.9819], ["In", 0.4809, 0.2474, 0.9904], ["In", 0.8012, 0.9838, 0.0043], ["In", 0.5384, 0.7403, 0.0171], ["In", 0.7363, 0.5495, 0.0015], ["O", 0.2533, 0.0377, 0.8372], ["O", 0.7697, 0.1689, 0.5076], ["Hf", 0.7827, 0.1969, 0.5637], ["O", 0.2604, 0.1328, 0.9179], ["Hf", 0.9174, 0.2356, 0.9204], ["La", 0.6769, 0.0021, 0.8234], ["O", 0.0962, 0.5291, 0.7724], ["O", 0.664, 0.6304, 0.6638], ["Hf", 0.0589, 0.1315, 0.5367], ["O", 0.0968, 0.9453, 0.9065], ["La", 0.6284, 0.3195, 0.7604], ["O", 0.4018, 0.9288, 0.7831], ["O", 0.0965, 0.0728, 0.7399], ["La", 0.9569, 0.0012, 0.7005], ["O", 0.9544, 0.0858, 0.9307], ["N", 0.1528, 0.664, 0.6052], ["O", 0.5214, 0.3726, 0.8101], ["Hf", 0.7113, 0.5878, 0.7598], ["Hf", 0.161, 0.3866, 0.7867], ["Hf", 0.3791, 0.2701, 0.8013], ["La", 0.1071, 0.9369, 0.5971], ["La", 0.6821, 0.8403, 0.9371], ["N", 0.4839, 0.7486, 0.5823], ["O", 0.6378, 0.6584, 0.9799], ["O", 0.6155, 0.7242, 0.8898], ["Hf", 0.6309, 0.4818, 0.8391], ["Hf", 0.7802, 0.2777, 0.6804], ["O", 0.3712, 0.3577, 0.957], ["Hf", 0.027, 0.2622, 0.8404], ["O", 0.6378, 0.932, 0.5379], ["O", 0.7349, 0.9605, 0.8854], ["O", 0.4705, 0.9838, 0.5736], ["O", 0.1541, 0.4112, 0.5815], ["O", 0.3631, 0.7259, 0.9182], ["La", 0.6276, 0.3344, 0.6131], ["La", 0.3492, 0.9881, 0.6551], ["La", 0.6678, 0.0207, 0.7], ["Hf", 0.1144, 0.0823, 0.9275], ["La", 0.3935, 0.0888, 0.8756], ["O", 0.2863, 0.6757, 0.5273], ["O", 0.769, 0.358, 0.5619], ["Hf", 0.2973, 0.8817, 0.8244], ["Hf", 0.4805, 0.2198, 0.6878], ["Hf", 0.2989, 0.7124, 0.5893], ["O", 0.943, 0.8613, 0.5857], ["N", 0.7306, 0.5961, 0.5265], ["Hf", 0.971, 0.1735, 0.6292], ["O", 0.616, 0.4659, 0.9387], ["O", 0.1827, 0.5707, 0.6831], ["La", 0.894, 0.1857, 0.7632], ["La", 0.9149, 0.9228, 0.9074], ["O", 0.1668, 0.9423, 0.6651], ["La", 0.9727, 0.416, 0.5739], ["Hf", 0.1834, 0.9205, 0.7278], ["O", 0.5178, 0.8046, 0.9618], ["O", 0.2684, 0.8676, 0.5762], ["Hf", 0.7286, 0.4459, 0.5179], ["O", 0.8365, 0.3919, 0.4804], ["N", 0.6634, 0.9494, 0.6326], ["O", 0.0144, 0.1233, 0.8134], ["O", 0.3658, 0.2741, 0.8615], ["O", 0.6861, 0.0111, 0.9648], ["O", 0.0279, 0.4684, 0.6414], ["La", 0.0336, 0.4905, 0.7091], ["O", 0.1858, 0.7876, 0.8421], ["Hf", 0.6338, 0.0861, 0.9204], ["La", 0.1833, 0.7898, 0.9071], ["N", 0.892, 0.2949, 0.8642], ["O", 0.053, 0.2629, 0.9493], ["O", 0.2897, 0.0669, 0.6011], ["La", 0.8282, 0.578, 0.6508], ["N", 0.7553, 0.546, 0.8672], ["O", 0.0843, 0.1874, 0.8844], ["Hf", 0.6199, 0.0257, 0.5845], ["N", 0.4395, 0.2361, 0.7428], ["N", 0.3334, 0.5514, 0.5876], ["O", 0.1814, 0.9254, 0.7845], ["O", 0.7867, 0.0351, 0.5735], ["La", 0.4962, 0.3459, 0.9046], ["Hf", 0.1545, 0.0822, 0.7979], ["O", 0.4882, 0.792, 0.7016], ["O", 0.3158, 0.4122, 0.7858], ["O", 0.9156, 0.1874, 0.6873], ["O", 0.842, 0.8731, 0.6765], ["O", 0.2915, 0.9155, 0.9568], ["Hf", 0.4114, 0.8685, 0.929], ["N", 0.0, 0.5729, 0.8686], ["N", 0.3506, 0.3756, 0.4992], ["O", 0.2402, 0.5775, 0.8364], ["O", 0.0328, 0.5025, 0.5198], ["O", 0.8395, 0.5662, 0.73], ["O", 0.9697, 0.0428, 0.5029], ["N", 0.576, 0.4226, 0.5158], ["O", 0.1681, 0.3717, 0.7274], ["La", 0.2211, 0.2994, 0.9083], ["Hf", 0.752, 0.4527, 0.9174], ["O", 0.6636, 0.8279, 0.8164], ["La", 0.201, 0.685, 0.7806], ["La", 0.125, 0.7411, 0.6676], ["La", 0.2411, 0.2424, 0.6104], ["O", 0.3197, 0.7516, 0.6456], ["Hf", 0.3177, 0.006, 0.5489], ["O", 0.8201, 0.0318, 0.7403], ["Hf", 0.9149, 0.6469, 0.9077], ["La", 0.4777, 0.2647, 0.5354], ["O", 0.5589, 0.5003, 0.6087], ["O", 0.3389, 0.1814, 0.664], ["O", 0.3009, 0.0296, 0.7233], ["O", 0.4208, 0.3243, 0.5918], ["Hf", 0.5902, 0.4999, 0.6775], ["La", 0.2037, 0.1989, 0.7119], ["O", 0.823, 0.2363, 0.6232], ["La", 0.3378, 0.4522, 0.7156], ["O", 0.8318, 0.7576, 0.8821], ["O", 0.7707, 0.7619, 0.6088], ["La", 0.8989, 0.4997, 0.82], ["O", 0.4886, 0.0561, 0.6952], ["N", 0.5341, 0.1969, 0.9376], ["N", 0.0194, 0.7365, 0.9327], ["O", 0.352, 0.1407, 0.522], ["O", 0.5829, 0.9921, 0.7604], ["Hf", 0.7181, 0.7071, 0.8464], ["O", 0.6059, 0.6174, 0.8087], ["O", 0.7494, 0.1801, 0.8048], ["N", 0.4964, 0.3689, 0.669], ["N", 0.7261, 0.4193, 0.662], ["O", 0.7961, 0.3082, 0.736], ["Hf", 0.3681, 0.7008, 0.6987], ["N", 0.6268, 0.18, 0.5757], ["N", 0.6465, 0.2027, 0.6853], ["O", 0.354, 0.9044, 0.8765], ["O", 0.4358, 0.5682, 0.6706], ["O", 0.0352, 0.8538, 0.724], ["La", 0.2277, 0.5019, 0.5304], ["Hf", 0.4088, 0.4568, 0.6233], ["La", 0.8748, 0.7527, 0.7302], ["O", 0.6665, 0.3573, 0.8747], ["O", 0.1357, 0.241, 0.5149], ["O", 0.8793, 0.5531, 0.5904], ["O", 0.374, 0.7458, 0.8085], ["Hf", 0.5083, 0.847, 0.5393], ["O", 0.1652, 0.017, 0.5358], ["Hf", 0.7413, 0.2336, 0.8584], ["La", 0.8775, 0.7033, 0.5577], ["La", 0.5338, 0.5938, 0.5506], ["O", 0.4392, 0.1272, 0.8076], ["N", 0.2437, 0.7819, 0.7206], ["La", 0.7967, 0.9754, 0.5097], ["O", 0.6924, 0.7277, 0.7404], ["N", 0.3872, 0.9005, 0.5027], ["O", 0.7738, 0.1659, 0.9075], ["O", 0.1323, 0.0867, 0.9847], ["O", 0.5605, 0.7342, 0.5055], ["O", 0.2074, 0.4839, 0.9243], ["O", 0.6146, 0.1349, 0.8625], ["La", 0.5889, 0.7713, 0.6394], ["O", 0.1024, 0.2254, 0.6538], ["N", 0.3559, 0.606, 0.7472], ["La", 0.5286, 0.7983, 0.7715], ["O", 0.5217, 0.9757, 0.9118], ["O", 0.6025, 0.4951, 0.7342], ["O", 0.2764, 0.4065, 0.6481], ["La", 0.405, 0.5637, 0.8135], ["O", 0.0876, 0.1159, 0.5931], ["O", 0.8154, 0.653, 0.8008], ["O", 0.7275, 0.4456, 0.7951], ["O", 0.9453, 0.2182, 0.5663], ["La", 0.5141, 0.6255, 0.9278], ["Hf", 0.4401, 0.0557, 0.7552], ["Hf", 0.8216, 0.9052, 0.6207], ["N", 0.221, 0.2231, 0.7871], ["O", 0.826, 0.566, 0.9454], ["Hf", 0.1724, 0.5168, 0.6263], ["O", 0.0057, 0.3318, 0.787], ["O", 0.8217, 0.8084, 0.5063], ["N", 0.1331, 0.3804, 0.8488], ["N", 0.8557, 0.8694, 0.9679], ["O", 0.833, 0.3443, 0.9427], ["Hf", 0.1437, 0.5191, 0.8729], ["O", 0.5026, 0.5167, 0.871], ["O", 0.971, 0.6616, 0.6865], ["O", 0.9386, 0.0261, 0.6343]]}, "structure_after_r2scan": {"lattice_angstrom": [[13.113, 0.0, 0.0], [0.0, 13.113, 0.0], [0.0, 0.0, 35.044]], "sites_fractional": [["In", 0.0169, 0.0084, 0.4522], ["In", 0.2618, 0.2585, 0.483], ["In", 0.9711, 0.4859, 0.4655], ["In", 0.2954, 0.7794, 0.4828], ["In", 0.4541, 0.9759, 0.4565], ["In", 0.7755, 0.2617, 0.4583], ["In", 0.4672, 0.4549, 0.4698], ["In", 0.7041, 0.7181, 0.4848], ["Sb", 0.1266, 0.3738, 0.4258], ["Sb", 0.3553, 0.137, 0.4216], ["Sb", 0.1411, 0.8555, 0.4258], ["Sb", 0.3796, 0.6283, 0.4283], ["Sb", 0.6165, 0.3671, 0.4186], ["Sb", 0.8797, 0.1261, 0.4102], ["Sb", 0.6242, 0.8705, 0.4263], ["Sb", 0.8554, 0.6345, 0.4254], ["In", 0.0138, 0.2644, 0.3719], ["In", 0.2451, 0.9953, 0.3744], ["In", 0.993, 0.7426, 0.3762], ["In", 0.2486, 0.5038, 0.3781], ["In", 0.4942, 0.2429, 0.3727], ["In", 0.7385, 0.9901, 0.3731], ["In", 0.4992, 0.7469, 0.376], ["In", 0.7495, 0.5005, 0.3753], ["Sb", 0.125, 0.125, 0.3274], ["Sb", 0.375, 0.375, 0.3274], ["Sb", 0.125, 0.625, 0.3274], ["Sb", 0.375, 0.875, 0.3274], ["Sb", 0.625, 0.125, 0.3274], ["Sb", 0.875, 0.375, 0.3274], ["Sb", 0.625, 0.625, 0.3274], ["Sb", 0.875, 0.875, 0.3274], ["In", 0.0, 0.0, 0.2806], ["In", 0.25, 0.25, 0.2806], ["In", 0.0, 0.5, 0.2806], ["In", 0.25, 0.75, 0.2806], ["In", 0.5, 0.0, 0.2806], ["In", 0.75, 0.25, 0.2806], ["In", 0.5, 0.5, 0.2806], ["In", 0.75, 0.75, 0.2806], ["Sb", 0.125, 0.375, 0.2339], ["Sb", 0.375, 0.125, 0.2339], ["Sb", 0.125, 0.875, 0.2339], ["Sb", 0.375, 0.625, 0.2339], ["Sb", 0.625, 0.375, 0.2339], ["Sb", 0.875, 0.125, 0.2339], ["Sb", 0.625, 0.875, 0.2339], ["Sb", 0.875, 0.625, 0.2339], ["In", 0.0, 0.25, 0.1871], ["In", 0.25, 0.0, 0.1871], ["In", 0.0, 0.75, 0.1871], ["In", 0.25, 0.5, 0.1871], ["In", 0.5, 0.25, 0.1871], ["In", 0.75, 0.0, 0.1871], ["In", 0.5, 0.75, 0.1871], ["In", 0.75, 0.5, 0.1871], ["Sb", 0.125, 0.125, 0.1403], ["Sb", 0.375, 0.375, 0.1403], ["Sb", 0.125, 0.625, 0.1403], ["Sb", 0.375, 0.875, 0.1403], ["Sb", 0.625, 0.125, 0.1403], ["Sb", 0.875, 0.375, 0.1403], ["Sb", 0.625, 0.625, 0.1403], ["Sb", 0.875, 0.875, 0.1403], ["In", 0.003, 0.9957, 0.0939], ["In", 0.2564, 0.2481, 0.0936], ["In", 0.0002, 0.5025, 0.0906], ["In", 0.2476, 0.7468, 0.0914], ["In", 0.5002, 0.0023, 0.0945], ["In", 0.7405, 0.259, 0.0917], ["In", 0.4996, 0.4969, 0.0905], ["In", 0.7616, 0.7387, 0.0947], ["Sb", 0.1524, 0.3928, 0.0459], ["Sb", 0.3803, 0.1267, 0.0451], ["Sb", 0.107, 0.8559, 0.0455], ["Sb", 0.3731, 0.6233, 0.04], ["Sb", 0.6167, 0.3761, 0.0392], ["Sb", 0.8855, 0.1365, 0.0504], ["Sb", 0.649, 0.8881, 0.0564], ["Sb", 0.8755, 0.6233, 0.0406], ["In", 0.0558, 0.2245, 0.0143], ["In", 0.2434, 0.99, 0.011], ["In", 0.9587, 0.7749, 0.9881], ["In", 0.2725, 0.4869, 0.9827], ["In", 0.4689, 0.2673, 0.9908], ["In", 0.7921, 0.9906, 0.0058], ["In", 0.5407, 0.7449, 0.0163], ["In", 0.7229, 0.5288, 0.9925], ["O", 0.2507, 0.0516, 0.8394], ["O", 0.7609, 0.1801, 0.5088], ["Hf", 0.7766, 0.2091, 0.5651], ["O", 0.254, 0.1473, 0.9221], ["Hf", 0.9194, 0.2487, 0.9288], ["La", 0.6466, 0.0261, 0.8269], ["O", 0.0852, 0.5417, 0.7771], ["O", 0.6647, 0.6449, 0.6647], ["Hf", 0.0518, 0.1447, 0.5375], ["O", 0.0951, 0.9637, 0.9122], ["La", 0.6169, 0.3505, 0.7557], ["O", 0.4028, 0.9445, 0.7877], ["O", 0.0881, 0.088, 0.7439], ["La", 0.9564, 0.0166, 0.6994], ["O", 0.949, 0.0964, 0.939], ["N", 0.1538, 0.6642, 0.6086], ["O", 0.5138, 0.3798, 0.8098], ["Hf", 0.7086, 0.6076, 0.7599], ["Hf", 0.1587, 0.3932, 0.7897], ["Hf", 0.3823, 0.2832, 0.8023], ["La", 0.1033, 0.9551, 0.5994], ["La", 0.6803, 0.8578, 0.9338], ["N", 0.4786, 0.7615, 0.584], ["O", 0.6285, 0.6519, 0.9812], ["O", 0.6171, 0.7352, 0.8897], ["Hf", 0.6451, 0.5034, 0.8405], ["Hf", 0.7772, 0.2868, 0.6834], ["O", 0.3699, 0.3765, 0.9584], ["Hf", 0.0162, 0.2845, 0.847], ["O", 0.6302, 0.9428, 0.5381], ["O", 0.7237, 0.989, 0.889], ["O", 0.4633, 0.9963, 0.5741], ["O", 0.1455, 0.4203, 0.5837], ["O", 0.3663, 0.7343, 0.9209], ["La", 0.6235, 0.3408, 0.6179], ["La", 0.342, 0.9935, 0.6586], ["La", 0.6637, 0.0337, 0.7007], ["Hf", 0.1095, 0.101, 0.9345], ["La", 0.3849, 0.1001, 0.8789], ["O", 0.2725, 0.6895, 0.5292], ["O", 0.7619, 0.3698, 0.5628], ["Hf", 0.2945, 0.8939, 0.8268], ["Hf", 0.4713, 0.2308, 0.6888], ["Hf", 0.2953, 0.7227, 0.5912], ["O", 0.944, 0.8707, 0.5891], ["N", 0.7289, 0.6046, 0.527], ["Hf", 0.9673, 0.1917, 0.6304], ["O", 0.651, 0.4682, 0.9398], ["O", 0.171, 0.5789, 0.6866], ["La", 0.8933, 0.1899, 0.7671], ["La", 0.9168, 0.9395, 0.9096], ["O", 0.1564, 0.9548, 0.6686], ["La", 0.9649, 0.4277, 0.5717], ["Hf", 0.1758, 0.9307, 0.7309], ["O", 0.523, 0.8159, 0.9627], ["O", 0.2588, 0.8754, 0.5765], ["Hf", 0.7227, 0.4556, 0.518], ["O", 0.8355, 0.3993, 0.482], ["N", 0.6576, 0.9627, 0.6336], ["O", 0.0153, 0.1439, 0.8199], ["O", 0.3636, 0.2847, 0.8641], ["O", 0.6726, 0.026, 0.9699], ["O", 0.0127, 0.4754, 0.6449], ["La", 0.0236, 0.5041, 0.7137], ["O", 0.1829, 0.7997, 0.8453], ["Hf", 0.6283, 0.1019, 0.925], ["La", 0.1806, 0.8056, 0.9099], ["N", 0.8856, 0.3245, 0.8754], ["O", 0.0591, 0.2658, 0.9576], ["O", 0.2793, 0.0691, 0.6038], ["La", 0.8283, 0.5839, 0.6519], ["N", 0.7668, 0.5673, 0.8662], ["O", 0.0679, 0.2082, 0.8922], ["Hf", 0.613, 0.0363, 0.5851], ["N", 0.4296, 0.2455, 0.7441], ["N", 0.3447, 0.5637, 0.5851], ["O", 0.1784, 0.9373, 0.7875], ["O", 0.7805, 0.0461, 0.574], ["La", 0.5101, 0.3443, 0.8983], ["Hf", 0.1501, 0.098, 0.8006], ["O", 0.481, 0.8086, 0.7034], ["O", 0.3118, 0.4246, 0.7878], ["O", 0.9162, 0.2034, 0.6882], ["O", 0.8379, 0.8916, 0.6764], ["O", 0.2942, 0.9192, 0.9611], ["Hf", 0.4115, 0.8771, 0.931], ["N", 0.0028, 0.5916, 0.8659], ["N", 0.3447, 0.3874, 0.5009], ["O", 0.2434, 0.5863, 0.8383], ["O", 0.0313, 0.5133, 0.5194], ["O", 0.8436, 0.5769, 0.7353], ["O", 0.962, 0.0526, 0.505], ["N", 0.5702, 0.4337, 0.5173], ["O", 0.158, 0.3833, 0.7311], ["La", 0.2233, 0.315, 0.9109], ["Hf", 0.7832, 0.4526, 0.9133], ["O", 0.6556, 0.8514, 0.8186], ["La", 0.1985, 0.6967, 0.7832], ["La", 0.1194, 0.7512, 0.6688], ["La", 0.2374, 0.2491, 0.611], ["O", 0.3135, 0.7726, 0.6472], ["Hf", 0.3107, 0.0148, 0.5506], ["O", 0.8183, 0.0488, 0.7381], ["Hf", 0.9116, 0.6635, 0.9033], ["La", 0.4747, 0.274, 0.5378], ["O", 0.5558, 0.5095, 0.6132], ["O", 0.3316, 0.1926, 0.6654], ["O", 0.2947, 0.039, 0.7265], ["O", 0.4181, 0.3328, 0.5949], ["Hf", 0.5832, 0.5187, 0.6773], ["La", 0.1987, 0.2116, 0.7139], ["O", 0.8156, 0.2494, 0.6248], ["La", 0.3292, 0.4665, 0.7167], ["O", 0.8283, 0.7833, 0.8815], ["O", 0.764, 0.78, 0.608], ["La", 0.9076, 0.5264, 0.8135], ["O", 0.4808, 0.0674, 0.6967], ["N", 0.5216, 0.2083, 0.9405], ["N", 0.0137, 0.7513, 0.932], ["O", 0.3404, 0.156, 0.5267], ["O", 0.5791, 0.009, 0.7612], ["Hf", 0.719, 0.7306, 0.8446], ["O", 0.6084, 0.6367, 0.8096], ["O", 0.7684, 0.1642, 0.8161], ["N", 0.4889, 0.3841, 0.6744], ["N", 0.7206, 0.4305, 0.668], ["O", 0.7852, 0.3065, 0.7404], ["Hf", 0.3632, 0.7154, 0.6999], ["N", 0.621, 0.1908, 0.5776], ["N", 0.6394, 0.2169, 0.6849], ["O", 0.3451, 0.9149, 0.8802], ["O", 0.4272, 0.5844, 0.6712], ["O", 0.0278, 0.8675, 0.7272], ["La", 0.2248, 0.5135, 0.5332], ["Hf", 0.4023, 0.4677, 0.6243], ["La", 0.8708, 0.7725, 0.7305], ["O", 0.6778, 0.3742, 0.872], ["O", 0.1269, 0.2521, 0.5142], ["O", 0.878, 0.5672, 0.5908], ["O", 0.3704, 0.7584, 0.8109], ["Hf", 0.5014, 0.8569, 0.5401], ["O", 0.1586, 0.0309, 0.537], ["Hf", 0.7471, 0.2402, 0.8641], ["La", 0.8731, 0.7186, 0.5592], ["La", 0.5269, 0.6032, 0.554], ["O", 0.4455, 0.1398, 0.8102], ["N", 0.2369, 0.7932, 0.7229], ["La", 0.7875, 0.9875, 0.5095], ["O", 0.6887, 0.7464, 0.7399], ["N", 0.3784, 0.9103, 0.5041], ["O", 0.7697, 0.186, 0.9161], ["O", 0.132, 0.0929, 0.9917], ["O", 0.5528, 0.7437, 0.5071], ["O", 0.202, 0.5016, 0.9272], ["O", 0.605, 0.1722, 0.8694], ["La", 0.5874, 0.7863, 0.6404], ["O", 0.1018, 0.2365, 0.6557], ["N", 0.3533, 0.6203, 0.7486], ["La", 0.5239, 0.8125, 0.7721], ["O", 0.518, 0.9895, 0.9122], ["O", 0.5943, 0.5225, 0.7349], ["O", 0.27, 0.4199, 0.6494], ["La", 0.4074, 0.5733, 0.8136], ["O", 0.0839, 0.1357, 0.5937], ["O", 0.8149, 0.6834, 0.7995], ["O", 0.7258, 0.4666, 0.7936], ["O", 0.9383, 0.2326, 0.5669], ["La", 0.5172, 0.6333, 0.9261], ["Hf", 0.4353, 0.0694, 0.7568], ["Hf", 0.8176, 0.9211, 0.6206], ["N", 0.2174, 0.2371, 0.7894], ["O", 0.8419, 0.5737, 0.9418], ["Hf", 0.1559, 0.5198, 0.6305], ["O", 0.9963, 0.3473, 0.793], ["O", 0.8159, 0.82, 0.5066], ["N", 0.1317, 0.3921, 0.8531], ["N", 0.8472, 0.8793, 0.9688], ["O", 0.8488, 0.3625, 0.9534], ["Hf", 0.1431, 0.5343, 0.8743], ["O", 0.5116, 0.523, 0.8723], ["O", 0.9635, 0.6751, 0.6871], ["O", 0.9354, 0.0442, 0.6336]]}, "definitions": "The barrier for holes is the channel's valence edge less the insulator's, and that for electrons is the insulator's conduction edge less the channel's. By our own rule, the glass's valence edge passes over one filled level for every 20 anions, which in oxides usually puts it 0.2 to 0.7 eV under the highest, and with nitrogen can put it further. Its conduction edge passes over up to as many empty levels that are spread over fewer than ten atoms.", "notes_on_the_results": {"caveats": ["The channel has next to no gap in this calculation, and any that the real one has would lower the barrier for electrons."]}, "run_times": ["r²SCAN and HSE06 on the channel's crystal in our DFT code (8 atoms): 59 s on 16 vCPUs (AMD EPYC).", "melt, quench and vibrations of the glass with PET-MAD, 6 runs (98 atoms): 749 to 2,158 s each on 4 vCPUs (AMD EPYC, Intel Xeon).", "r²SCAN relaxation of the glass in our DFT code, 6 runs (98 atoms): 384 to 1,051 s each on 16 vCPUs (AMD EPYC, Intel Xeon).", "levels of the glass in our DFT code, once with HSE06 and twice with dielectric-dependent PBE0, 6 runs (98 atoms): 467 to 2,624 s each on 16 vCPUs (AMD EPYC, Intel Xeon).", "melt and quench of the insulator on the channel with PET-MAD, 10 runs (270 atoms): 1,353 to 10,587 s each on 16 vCPUs (AMD EPYC).", "r²SCAN relaxation of the stack in our DFT code, 10 runs (270 atoms): 791 to 1,248 s each on 16 vCPUs (AMD EPYC, Intel Xeon)."]}